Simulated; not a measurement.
{"formula": "Bi2Mo3O12", "space_group": "P2_1/c", "property": "relaxed structure and ground state", "method": {"name": "PBE", "program": "VASP 6.6.1", "in_general": "The crystal is relaxed with density functional theory in VASP, a plane-wave PAW code, using PBE, a GGA functional, with spin. DFT starts from a learned potential's guess (PET-MAD or PET-OMat) where that lies near the starting structure, and from the starting structure too where the guess goes far. A few collinear magnetic orders are tried wherever a moment survives, and the relaxation keeps the starting symmetry unless such an order lowers it. All this is at 0 K, for perfectly ordered crystals, without zero-point energy, spin–orbit coupling, a Hubbard U or long-range dispersion forces. VASP gives the energies, forces and stresses, and our own optimiser moves the atoms and the cell, with the stress corrected for the finite cutoff.", "caveats": ["Spin–orbit coupling, which is left out, may narrow this gap. In our tests on 266 insulators with bismuth, pooled over methods from PBE and r²SCAN to hybrids and G₀W₀, it took 0.45 eV off the gap in the median, and up to 1.7."]}, "structure": {"cell": {"a": 7.578, "b": 12.062, "c": 11.924, "beta": 108.08}, "sites": [["Bi", "4e", 0.0996, 0.1332, 0.4262], ["Bi", "4e", 0.2603, 0.628, 0.7336], ["Mo", "4e", 0.0713, 0.6377, 0.4076], ["Mo", "4e", 0.2376, 0.1074, 0.7629], ["Mo", "4e", 0.4129, 0.623, 0.0837], ["O", "4e", 0.0716, 0.1938, 0.8078], ["O", "4e", 0.0591, 0.0613, 0.2242], ["O", "4e", 0.0982, 0.2258, 0.0651], ["O", "4e", 0.1698, 0.5659, 0.5457], ["O", "4e", 0.1208, 0.0456, 0.6199], ["O", "4e", 0.2366, 0.7048, 0.1252], ["O", "4e", 0.2366, 0.7274, 0.3802], ["O", "4e", 0.2916, 0.5417, 0.9591], ["O", "4e", 0.3047, 0.0037, 0.8656], ["O", "4e", 0.4035, 0.1902, 0.4541], ["O", "4e", 0.4827, 0.034, 0.2994], ["O", "4e", 0.44, 0.1823, 0.7594]], "relaxed_in": "PBE", "starting_structure": "a calculated one from the Materials Project", "before_relaxation": {"space_group": "P2_1/c", "cell": {"a": 7.695, "b": 11.408, "c": 11.848, "beta": 114.31}, "sites": [["Bi", "4e", 0.093, 0.1293, 0.4224], ["Bi", "4e", 0.2611, 0.6328, 0.7582], ["Mo", "4e", 0.0477, 0.6154, 0.4189], ["Mo", "4e", 0.2594, 0.1318, 0.7952], ["Mo", "4e", 0.4239, 0.6484, 0.1069], ["O", "4e", 0.0471, 0.2075, 0.8012], ["O", "4e", 0.059, 0.0517, 0.2384], ["O", "4e", 0.1244, 0.2119, 0.0769], ["O", "4e", 0.1421, 0.5485, 0.5752], ["O", "4e", 0.1526, 0.0575, 0.6535], ["O", "4e", 0.22, 0.6961, 0.1464], ["O", "4e", 0.2328, 0.7074, 0.4279], ["O", "4e", 0.297, 0.5578, 0.9777], ["O", "4e", 0.3105, 0.0272, 0.9056], ["O", "4e", 0.3785, 0.2068, 0.4307], ["O", "4e", 0.4579, 0.0479, 0.2802], ["O", "4e", 0.4831, 0.1889, 0.7897]]}}, "values": {"volume_Å3_per_atom": 15.24, "density_g_per_cm3": 5.76, "formation_energy_eV_per_atom": -1.794, "band_gap_eV": 2.81, "least_direct_gap_eV": 2.9, "magnetic_order": "none"}, "notes_on_the_results": {"notes": ["Relaxed Bi₂Mo₃O₁₂: space group P2_1/c, 68 atoms in the primitive cell, 15.24 Å³ per atom, 5.76 g/cm³", "Neighbours: Bi1 and Bi2 have 8 O at 2.26 to 2.82 Å. Mo1, Mo2 and Mo3 have 4 O at 1.71 to 1.85 Å [MoO₄ tetrahedron, angles 103 to 121°]. O1, O2, O5, O6 and O8 have 1 Mo at 1.78 to 1.85 Å and 2 Bi at 2.37 to 2.82 Å. O3, O4, O7, O10 and O12 have 1 Mo at 1.76 to 1.80 Å and 1 Bi at 2.26 to 2.52 Å (Mo–O–Bi 130 to 140°). O9 has 1 Mo at 1.71 Å. O11 has 1 Mo at 1.74 Å and 1 Bi at 2.54 Å (Mo–O–Bi 144°). The shortest Bi–Mo distance is 3.70 Å and Mo–Mo 3.83 Å.", "DFT ends in this structure both from the starting structure and from a learned potential's guess.", "Formation energy: −1.794 eV per atom, from rhombohedral Bi (space group R-3m), bcc Mo (space group Im-3m) and O₂ molecules.", "Magnetism: no moments survive from a start with parallel spins.", "Band gap (PBE): 2.81 eV, indirect, from a point near k = (0.23, 0, −0.35) to the zone-boundary point k = (0.5, 0, 0). The least direct gap is 2.90 eV, at the zone-boundary point k = (0.5, 0, 0). Spin–orbit coupling, which is left out, may narrow this gap. In our tests on 266 insulators with bismuth, pooled over methods from PBE and r²SCAN to hybrids and G₀W₀, it took 0.45 eV off the gap in the median, and up to 1.7. Here k is in the reciprocal axes of the conventional cell."]}, "run_times": {"this_calculation": ["The learned potential PET-MAD, first guess at the structure, which DFT may not use (68 atoms): 33 s on 4 vCPUs (AMD EPYC).", "VASP, PBE single point, 3 runs (68 atoms): from 11 min (6 k-points, spin-polarised, light settings) to 32 min (20 k-points) on 32 vCPUs (AMD EPYC), summing to 55 min.", "The learned potential PET-OMat, finite-difference Hessian to precondition DFT's relaxation, 3 runs (68 atoms): 22 to 24 s each on 4 vCPUs (AMD EPYC), summing to 68 s.", "VASP, PBE relaxation, 3 runs (68 atoms): from 21 min (4 k-points, 3 steps) to 2.0 h (4 k-points, 26 steps) on 32 vCPUs (AMD EPYC), summing to 3.0 h.", "VASP, PBE single point with band energies (68 atoms, 12 k-points, bands at 39 k-points): 53 min on 32 vCPUs (AMD EPYC).", "Together these used 154 vCPU-hours."]}}